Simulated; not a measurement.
{"formula": "ScIn3", "space_group": "Pm-3m", "property": "optical response and colour of a metal", "method": {"name": "r²SCAN", "program": "dft", "known_error": "In our tests on 21 metals, its reflectance near 633 nm missed the measured one by 4 percentage points in the median, but by 19 to 28 in copper, TiN and AuAl₂, and in an earlier test by 38 in VN."}, "notes": ["The spectrum is that of independent particles, without local fields or spin–orbit coupling. The free electrons' damping isn't calculated, but taken as 0.1 eV. The transitions between bands are smeared by 0.1 eV, and their lifetimes, which would smooth peaks and dips, are left out.", "A reflectance is a flat surface's at normal incidence, and the colour is that of its mirror reflection in daylight. They and ε are means over polarisations. The film is free-standing and has that mean ε, and the sunlight is AM1.5G. The sphere is far smaller than the wavelength, and a value for a range is a mean over photon energy.", "The lowest plasmon is taken as the first energy at which ε₁ rises through zero with an ε₂ under 2, or under 5 if that zero is sharp. The strongest peak of energy loss can lie far higher. Over 8 eV ε₁ often grazes zero, so the plasmon can be many eV wide, and another zero could have counted. Its energy hasn't been tested against measurement."], "values": {"unscreened_plasma_energy_of_free_electrons_eV": 6.19, "lowest_plasmon_eV": 12.25, "interband_onset_eV": null, "reflectance_percent": {"450 nm": 60, "550 nm": 71, "633 nm": 72, "650 nm": 72}, "permittivity_at_633_nm": {"ε1": -17, "ε2": 29}, "interband_ε2": {"0.5 eV": 32, "0.75 eV": 18, "1 eV": 43, "1.25 eV": 43, "1.5 eV": 40, "2 eV": 27, "3 eV": 13, "5 eV": 7.3}, "plasmonic_quality_−ε1/ε2_at_633_nm": 0.59, "colour_CIELAB": {"L*": 87, "a*": -1, "b*": 8, "C*": 8}, "sunlight_absorbed_by_an_opaque_piece_percent": 31, "daylight_through_a_10_nm_film_percent": 18, "absorption_of_a_small_sphere_in_water_um2_per_um3": {"400 to 700 nm": 14, "700 to 1350 nm": 3.3}, "mean_interband_ε2_from_800_to_2500_nm": 35}, "structure": {"cell": {"a": 4.491}, "sites": [["Sc", "1a", 0, 0, 0], ["In", "3c", 0, 0.5, 0.5]], "relaxed_in": "r²SCAN", "starting_structure": "a measured one from the Crystallography Open Database"}, "ground_state": {"method": "r²SCAN", "program": "dft", "energy_above_hull_meV_per_atom": 0, "magnetic_order": "none"}, "notes_on_the_results": {"notes": ["The mean ε₁ first rises through zero at 0.92 eV, but with an ε₂ of 38 that is too damped to count as a plasmon. The lowest zero that is sharp, or has little loss, is the plasmon at 12.25 eV.", "Up to 8 eV, the mean ε₂ of the transitions between bands has local peaks of 47 at 1.2 eV and 19 at 3.6 eV. It is already over 1 at 0.3 eV, the lowest energy that is looked at, so no onset is given. A clear window, in which it stays under 1 just above the plasmon, is looked for only where the plasmon lies under 5 eV.", "Between 0.5 and 5 eV, a small sphere of it in water absorbs with its most prominent peak at 3.17 eV, where its cross-section for each volume is 26 μm² per μm³ and ε is −3.3 + 13i. By 5 eV that cross-section has risen further, to 52. The sphere's plasmon needs ε₁ near −3.5 and a small ε₂."]}, "run_times": {"this_property": ["r²SCAN single point with independent-particle optics (4 atoms, 686 k-points, 32 empty bands): 88 s on 4 vCPUs (AMD EPYC)."]}}